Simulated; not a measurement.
{"formula": "Mo2Co6P3", "space_group": "Pmmn", "property": "plasma frequency and Fermi velocity", "method": {"name": "r²SCAN", "program": "The DFT code and BoltzTraP2 26.3.1", "known_error": "In our tests on 28 metals, its plasma frequencies missed the measured ones by 13% in the median and were mostly too high, most of all in the magnets Fe and FeSn, at 1.7 and 2.6 times the measured."}, "notes": ["BoltzTraP2 interpolated the bands from 2508 irreducible k-points. The sums over the Fermi surface are at 300 K, without spin–orbit coupling. The plasma frequency is Drude's, unscreened. All electrons are taken to have one mean free path λ, which isn't calculated. Correlations that make electrons heavier are left out.", "These are the figures of the magnetic order that is given, and can change much with that order.", "The remaining notes are on the crystal's structure and ground state.", "r²SCAN puts the magnetic metals Cr, Fe and Co too low in energy beside many of their compounds, so one that has been made can seem unstable, most of all where that element is among its competing phases.", "r²SCAN can give a metal moments that are too large, or that the real one lacks, and can choose the wrong order."], "structure": {"origin_choice": 2, "cell": {"a": 3.502, "b": 12.662, "c": 5.676}, "sites": [["Mo", "4e", 0.25, 0.0792, 0.1163], ["Co", "2a", 0.25, 0.25, 0.7128], ["Co", "2b", 0.25, 0.75, 0.9449], ["Co", "4e", 0.25, 0.0403, 0.6233], ["Co", "4e", 0.25, 0.6512, 0.5571], ["P", "2a", 0.25, 0.25, 0.3127], ["P", "4e", 0.25, 0.6157, 0.1832]], "relaxed_in": "r²SCAN", "starting_structure": "a guess, made by putting other elements into another crystal's structure, and relaxing or resizing it with learned potentials"}, "values": {"plasma_frequency_eV": 1.84, "rms_fermi_velocity_1e5_m_per_s": 1.44, "resistivity_times_mean_free_path_1e-16_ohm_m2": 24.4, "lowest_plasma_frequency_eV": 1.46, "highest_plasma_frequency_eV": 2.22, "resistivity_times_mean_free_path_along_best_axis_1e-16_ohm_m2": 17.5, "resistivity_times_mean_free_path_along_worst_axis_1e-16_ohm_m2": 38.0, "spin_polarisation_of_current_percent": 4}, "ground_state": {"method": "r²SCAN", "program": "dft", "energy_above_hull_meV_per_atom": 94, "magnetic_order": "ferromagnetic"}, "notes_on_the_results": {"notes": ["The plasma frequency is 2.22 eV along b, 1.76 along a and 1.46 along c, with a root mean square of 1.84.", "The resistivity times λ is 17.5 × 10⁻¹⁶ Ω m² along b, 25.5 along a and 38.0 along c, with a harmonic mean of 24.4.", "The mean plasma frequency is 1.33 eV for the majority spin and 1.27 eV for the minority spin, which add in squares. In these sums the two spins have 0.15 and 0.56 states per eV and atom, with root-mean-square velocities of 2.24 and 1.12 × 10⁵ m/s. With one relaxation time, the current's spin polarisation is 4%, in favour of the majority spin."]}, "run_times": {"this_property": ["r²SCAN single point with band energies, 25 runs (22 atoms, 360 k-points, spin-polarised): from 56 s (bands at 64 k-points) to 2.8 min (bands at 278 k-points) on 16 vCPUs, summing to 46 min.", "BoltzTraP2, band interpolation and Boltzmann transport, 5 runs (22 atoms): from 8 s (22 bands, 64 irreducible k-points) to 49 s (23 bands, 2,508 irreducible k-points) on 4 vCPUs (AMD EPYC), summing to 87 s.", "Together these used 12 vCPU-hours."]}}